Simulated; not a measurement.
{"formula": "SrCu2(SeO3)2Cl2", "space_group": "P2_1", "property": "magnetic ground state among collinear orders", "method": {"name": "r²SCAN", "program": "dft", "known_error": "On insulators without a U in our tests, it told rightly whether a magnet has a net moment or is an antiferromagnet in 124 of 135, missed measured ordered moments by 0.4 μB on average, and gave an order to 9 of 22 that really have none. Its competing phases and elements may have used one too. Put on one zero, their energies agreed within 0.13 meV per atom in nine of ten, but about one magnetic run in fifty ended in another state."}, "notes": ["The moments are spins alone, and a site's is that within a sphere whose radius is about 0.4 of its atom's shortest bond.", "A label such as Cu1 counts that element's sites, in the structure's order."], "caution": "Some of these results are doubtful; see the notes after them.", "values": {"magnetic_order": "ferrimagnetic", "kind_of_order_is_decided_in_this_method": true, "net_moment_μB_per_formula_unit": 0.0, "site_moments_μB": {"Cu1": 0.66, "Cu2": -0.66, "Cl2": 0.07, "O1": 0.04, "O2": -0.05, "O3": 0.08, "O4": -0.08, "O6": -0.06}, "list_of_orders": [{"order": "spins opposed in all of the Cu1–Cu2 pairs at 3.30 Å, none of the Cu2–Cu2 pairs at 4.47 Å, none of the Cu1–Cu1 pairs at 4.91 Å, all of the bridged Cu1–Cu2 pairs at 5.52 Å and none of the Cu1–Cu2 pairs at 5.64 Å", "energy_meV_per_magnetic_atom": -11.2}, {"order": "the ground state's order (spins opposed in all of the Cu1–Cu2 pairs at 3.30 Å, none of the Cu2–Cu2 pairs at 4.47 Å, none of the Cu1–Cu1 pairs at 4.91 Å, all of the bridged Cu1–Cu2 pairs at 5.52 Å and all of the Cu1–Cu2 pairs at 5.64 Å)", "energy_meV_per_magnetic_atom": -10.9}, {"order": "spins opposed in all of the Cu1–Cu2 pairs at 3.30 Å, all of the Cu2–Cu2 pairs at 4.47 Å, none of the Cu1–Cu1 pairs at 4.91 Å, all of the bridged Cu1–Cu2 pairs at 5.52 Å and all of the Cu1–Cu2 pairs at 5.64 Å", "energy_meV_per_magnetic_atom": -9.8}, {"order": "parallel spins", "energy_meV_per_magnetic_atom": 0}]}, "structure": {"cell": {"a": 7.178, "b": 7.224, "c": 8.074, "beta": 96.11}, "sites": [["Sr", "2a", 0.1266, 0, 0.0692], ["Cu", "2a", 0.3023, 0.9887, 0.5892], ["Cu", "2a", 0.3628, 0.5075, 0.0958], ["Se", "2a", 0.128, 0.6529, 0.3827], ["Se", "2a", 0.354, 0.3584, 0.7865], ["Cl", "2a", 0.1197, 0.7512, 0.7826], ["Cl", "2a", 0.4463, 0.2877, 0.376], ["O", "2a", 0.1068, 0.1744, 0.6156], ["O", "2a", 0.1439, 0.6247, 0.1709], ["O", "2a", 0.1874, 0.8836, 0.3846], ["O", "2a", 0.2079, 0.336, 0.945], ["O", "2a", 0.4389, 0.1347, 0.7675], ["O", "2a", 0.4695, 0.9406, 0.0725]], "relaxed_in": "r²SCAN", "starting_structure": "a calculated one from the Materials Project"}, "ground_state": {"method": "r²SCAN", "program": "dft", "energy_above_hull_meV_per_atom": 0}, "notes_on_the_results": {"notes": ["By their coarse meshes of k-points, the list's energies can be several meV off.", "Its opposed Cu moments are equal, as in an antiferromagnet, and it counts as ferrimagnetic only because no symmetry relates their sites. Spins are opposed in all of the Cu1–Cu2 pairs at 3.31 Å and in none of the Cu2–Cu2 pairs at 4.47 Å. The pairs that Cl bridges at over 140° are Cu–Cl–Cu at 5.52 Å (145°), all opposed.", "No state is clearly lower than this one, of those found from 19 collinear starts. The list's distances and energies, per Cu, are from rougher runs with fewer k-points, on the structure relaxed from parallel spins. With the two compared states relaxed and with the full k-points, this state lies 11.5 meV per Cu below parallel spins. The list leaves out further states, from −9.4 up.", "Without a U, the gap in r²SCAN of a compound with moments on an open d shell can be several times too narrow."]}}